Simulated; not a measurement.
{"formula": "La2Au3Zn5", "space_group": "Ibam", "property": "plasma frequency and Fermi velocity", "method": {"name": "r²SCAN", "program": "The DFT code and BoltzTraP2 26.3.1", "known_error": "In our tests on 28 metals, its plasma frequencies missed the measured ones by 13% in the median and were mostly too high, most of all in the magnets Fe and FeSn, at 1.7 and 2.6 times the measured."}, "notes": ["BoltzTraP2 interpolated the bands from 4508 irreducible k-points. The sums over the Fermi surface are at 300 K, without spin–orbit coupling. The plasma frequency is Drude's, unscreened. All electrons are taken to have one mean free path λ, which isn't calculated. Correlations that make electrons heavier are left out."], "structure": {"cell": {"a": 10.589, "b": 12.695, "c": 6.042}, "sites": [["La", "8j", 0.2299, 0.1266, 0], ["Au", "4a", 0, 0, 0.25], ["Au", "8j", 0.1566, 0.388, 0], ["Zn", "4b", 0.5, 0, 0.25], ["Zn", "8g", 0, 0.2814, 0.25], ["Zn", "8j", 0.1045, 0.8534, 0]], "relaxed_in": "r²SCAN", "starting_structure": "a calculated one from the Alexandria database"}, "values": {"plasma_frequency_eV": 3.38, "rms_fermi_velocity_1e5_m_per_s": 4.06, "resistivity_times_mean_free_path_1e-16_ohm_m2": 18.9, "lowest_plasma_frequency_eV": 2.98, "highest_plasma_frequency_eV": 3.88, "resistivity_times_mean_free_path_along_best_axis_1e-16_ohm_m2": 13.9, "resistivity_times_mean_free_path_along_worst_axis_1e-16_ohm_m2": 25.4}, "ground_state": {"method": "r²SCAN", "program": "dft", "energy_above_hull_meV_per_atom": 13, "magnetic_order": "none"}, "notes_on_the_results": {"notes": ["The plasma frequency is 3.88 eV along c, 3.21 along b and 2.98 along a, with a root mean square of 3.38. On their own k-mesh, these sums have 0.54 states per eV and atom at the Fermi level.", "The resistivity times λ is 13.9 × 10⁻¹⁶ Ω m² along c, 21.1 along b and 25.4 along a, with a harmonic mean of 18.9."]}, "run_times": {"this_property": ["r²SCAN single point with band energies, 16 runs (20 atoms, 135 k-points): from 25 s (bands at 38 k-points) to 2.6 min (bands at 320 k-points) on 16 vCPUs, summing to 24 min.", "BoltzTraP2, band interpolation and Boltzmann transport, 5 runs (20 atoms, 10 bands): from 3 s (38 irreducible k-points) to 18 s (1,718 irreducible k-points) on 4 vCPUs (Intel Xeon), summing to 36 s.", "BoltzTraP2, band interpolation and Boltzmann transport (20 atoms, 10 bands, 4,508 irreducible k-points): 79 s on 32 vCPUs (AMD EPYC).", "Together these used 7.3 vCPU-hours."]}}